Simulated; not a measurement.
{"formula": "Mg3TaPt12", "space_group": "P4/mmm", "property": "Bader charges", "method": {"name": "r²SCAN, with Bader's analysis of the density", "program": "our DFT code", "known_error": "In our tests on over 100 crystals, our DFT code's and VASP's mean charges of an element differed by 0.01 e in the median, and by about 0.3 e at most, in perchlorates, where our DFT code's match a calculation with all the electrons."}, "notes": ["Sites are numbered by element in the order of the structure's list, and are given only where an element's atoms differ by 0.05 e or more.", "A Bader charge is not an oxidation state: in a salt it's usually smaller, and in an alloy it also counts how the atoms share the space.", "Our own script averages the atoms' charges, and gives any maximum of the density on a bond between two like atoms of a non-metal or metalloid to those atoms.", "Electrons between the atoms, as in an electride, count as an atom's unless the density has a maximum there.", "The values leave out spin–orbit coupling."], "structure": {"cell": {"a": 3.942, "c": 15.721}, "sites": [["Mg", "1a", 0, 0, 0], ["Mg", "2g", 0, 0, 0.2467], ["Ta", "1b", 0, 0, 0.5], ["Pt", "1c", 0.5, 0.5, 0], ["Pt", "1d", 0.5, 0.5, 0.5], ["Pt", "2h", 0.5, 0.5, 0.2501], ["Pt", "4i", 0, 0.5, 0.1244], ["Pt", "4i", 0, 0.5, 0.3769]], "relaxed_in": "r²SCAN", "starting_structure": "a calculated one from the Alexandria database"}, "values": {"mean_charges_e": {"Mg": 1.66, "Ta": 1.88, "Pt": -0.57}, "charges_of_unlike_sites_e": {"Pt1": -0.53, "Pt2": -0.56, "Pt3": -0.6, "Pt4": -0.57, "Pt5": -0.58}, "mean_basin_volumes_Å3": {"Mg": 5.0, "Ta": 11.4, "Pt": 18.2}}, "ground_state": {"method": "r²SCAN", "program": "our DFT code", "energy_above_hull_meV_per_atom": 4, "magnetic_order": "none"}, "run_times": {"this_property": ["Our DFT code, r²SCAN single point with Bader charges (16 atoms, 864 k-points): 16 s on 16 vCPUs (AMD EPYC)."]}}